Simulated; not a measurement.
{"formula": "Bi3PtO7", "space_group": "C222_1", "property": "phonon spectrum", "method": {"name": "harmonic phonons by finite displacements in r²SCAN", "program": "Our DFT code for the forces and phonopy 4.13 for the interpolation, with our own scripts for the force constants and sums", "known_error": "In our tests of r²SCAN, 11 of 136 crystals with a measured structure had an imaginary mode, and in 7 crystals whose lowest mode was at 20i to 73i cm⁻¹, VASP's lay within 9 cm⁻¹ of it."}, "notes": ["The force constants are from frozen waves at 6 distinct wavevectors, on a superlattice that is at least 13 Å across.", "The electrons are smeared by 0.15 eV, which weakens any anomaly that comes from the Fermi surface.", "The zone's boundary is listed only where a wave doubles the cell.", "In a metal an imaginary mode can depend on the functional: in our test on a compound without moments, one of about 70i cm⁻¹ in r²SCAN was a real 75 in PBEsol.", "The k-points can move a metal's low modes far: in our tests a denser mesh raised one by half in one metal, and made a large imaginary one real in another.", "The dispersion's lines are in the reciprocal axes of the conventional cell, and run from Γ up to the wave that doubles the primitive cell. A point with * is interpolated, which is least sure for the lowest branches, and can make a real mode imaginary.", "A negative frequency is an imaginary one.", "Wavevectors q are in the reciprocal axes of the conventional cell. After ≡ comes the shortest equivalent one.", "The vibrations are calculated without spin–orbit coupling, which can shift them with such heavy atoms."], "caution": "Some of these results are doubtful; see the notes after them.", "values": {"has_imaginary_modes": true, "most_imaginary_frequency_cm-1": -149, "most_imaginary_at": "q = (1, 0, 0) ≡ (0, 1, 0)", "highest_frequency_cm-1": 665, "optical_frequencies_at_gamma_cm-1": [-102, -68, -67, -35, 44, 55, 60, 64, 76, 84, 90, 91, 107, 111, 117, 123, 129, 138, 138, 144, 146, 150, 152, 156, 168, 180, 211, 240, 240, 255, 257, 264, 266, 276, 282, 289, 298, 320, 321, 334, 337, 346, 350, 355, 361, 378, 384, 401, 403, 418, 422, 452, 494, 500, 516, 520, 523, 571, 586, 596, 604, 616, 665], "frequencies_at_zone_boundary_cm-1": {"q = (1, 0, 0) ≡ (0, 1, 0)": [-149, -27, -11, 37, 43, 48, 54, 58, 62, 65, 70, 88, 88, 90, 95, 101, 110, 114, 126, 129, 133, 146, 148, 149, 155, 156, 161, 173, 188, 192, 205, 216, 233, 241, 255, 259, 264, 264, 270, 278, 285, 311, 316, 335, 336, 364, 368, 378, 383, 393, 402, 409, 411, 435, 453, 498, 530, 536, 537, 544, 552, 563, 567, 582, 620, 662], "q = (1/2, 1/2, 0)": [-121, -51, -22, 10, 42, 46, 51, 59, 67, 71, 72, 79, 83, 97, 99, 108, 112, 114, 117, 123, 126, 131, 134, 137, 139, 159, 166, 168, 170, 209, 221, 233, 244, 247, 255, 265, 273, 280, 288, 306, 313, 320, 334, 337, 347, 350, 362, 368, 372, 372, 386, 408, 411, 425, 450, 498, 508, 524, 535, 549, 551, 567, 584, 600, 618, 663], "q = (1, 0, 1/2) ≡ (0, 1, 1/2)": [-76, -76, -6, -6, 50, 50, 63, 63, 78, 78, 82, 82, 84, 84, 101, 101, 117, 117, 123, 123, 140, 140, 147, 147, 158, 158, 161, 161, 195, 195, 196, 196, 250, 250, 254, 254, 260, 260, 270, 270, 299, 299, 332, 332, 364, 364, 368, 368, 384, 384, 404, 404, 436, 436, 444, 444, 535, 535, 540, 540, 559, 559, 574, 574, 641, 641], "q = (1/2, 1/2, 1/2)": [-20, -20, 39, 39, 55, 55, 66, 66, 76, 76, 79, 79, 92, 92, 101, 101, 113, 113, 129, 129, 133, 133, 140, 140, 150, 150, 157, 157, 188, 188, 219, 219, 242, 242, 266, 266, 279, 279, 293, 293, 312, 312, 340, 340, 350, 350, 367, 367, 378, 378, 393, 393, 433, 433, 446, 446, 513, 513, 541, 541, 563, 563, 592, 592, 643, 643], "q = (0, 0, 1/2)": [-18, -18, 44, 44, 51, 51, 71, 71, 79, 79, 88, 88, 99, 99, 103, 103, 109, 109, 123, 123, 128, 128, 131, 131, 149, 149, 166, 166, 193, 193, 235, 235, 266, 266, 268, 268, 286, 286, 297, 297, 307, 307, 325, 325, 343, 343, 378, 378, 381, 381, 408, 408, 431, 431, 450, 450, 509, 509, 512, 512, 586, 586, 595, 595, 644, 644]}, "dispersion_cm-1": {"(ζ, 0, 0)": {"ζ = 0": [-102, -68, -67, -35, 0, 0, 0, 44, 55, 60, 64, 76, 84, 90, 91, 107, 111, 117, 123, 129, 138, 138, 144, 146, 150, 152, 156, 168, 180, 211, 240, 240, 255, 257, 264, 266, 276, 282, 289, 298, 320, 321, 334, 337, 346, 350, 355, 361, 378, 384, 401, 403, 418, 422, 452, 494, 500, 516, 520, 523, 571, 586, 596, 604, 616, 664], "ζ = 1/2*": [-126, -53, -22, 11, 19, 39, 48, 63, 64, 66, 74, 81, 83, 89, 92, 99, 108, 117, 122, 122, 129, 133, 140, 141, 146, 160, 162, 168, 187, 210, 220, 230, 233, 240, 256, 261, 276, 282, 302, 303, 307, 322, 325, 335, 338, 344, 362, 373, 373, 383, 385, 407, 414, 425, 456, 504, 509, 520, 527, 533, 566, 582, 585, 589, 619, 663], "ζ = 1": [-149, -27, -11, 37, 43, 48, 54, 58, 62, 65, 70, 88, 88, 90, 95, 101, 110, 114, 126, 129, 133, 146, 148, 149, 155, 156, 161, 173, 188, 192, 205, 216, 233, 241, 255, 259, 264, 264, 270, 278, 285, 311, 316, 335, 336, 364, 368, 378, 383, 393, 402, 409, 411, 435, 453, 498, 530, 536, 537, 544, 552, 563, 567, 582, 620, 662]}, "(0, ζ, 0)": {"ζ = 0": [-102, -68, -67, -35, 0, 0, 0, 44, 55, 60, 64, 76, 84, 90, 91, 107, 111, 117, 123, 129, 138, 138, 144, 146, 150, 152, 156, 168, 180, 211, 240, 240, 255, 257, 264, 266, 276, 282, 289, 298, 320, 321, 334, 337, 346, 350, 355, 361, 378, 384, 401, 403, 418, 422, 452, 494, 500, 516, 520, 523, 571, 586, 596, 604, 616, 664], "ζ = 1/2*": [-119, -49, -16, -2, 30, 31, 43, 58, 62, 64, 72, 78, 83, 85, 95, 99, 111, 116, 121, 130, 132, 139, 143, 150, 154, 165, 165, 172, 178, 191, 224, 233, 239, 253, 262, 262, 265, 282, 286, 294, 306, 312, 319, 330, 331, 351, 369, 377, 382, 386, 401, 407, 416, 429, 448, 506, 507, 515, 526, 530, 570, 579, 583, 592, 619, 663], "ζ = 1": [-149, -27, -11, 37, 43, 48, 54, 58, 62, 65, 70, 88, 88, 90, 95, 101, 110, 114, 126, 129, 133, 146, 148, 149, 155, 156, 161, 173, 188, 192, 205, 216, 233, 241, 255, 259, 264, 264, 270, 278, 285, 311, 316, 335, 336, 364, 368, 378, 383, 393, 402, 409, 411, 435, 453, 498, 530, 536, 537, 544, 552, 563, 567, 582, 620, 662]}, "(0, 0, ζ)": {"ζ = 0": [-102, -68, -67, -35, 0, 0, 0, 44, 55, 60, 64, 76, 84, 90, 91, 107, 111, 117, 123, 129, 138, 138, 144, 146, 150, 152, 156, 168, 180, 211, 240, 240, 255, 257, 264, 266, 276, 282, 289, 298, 320, 321, 334, 337, 346, 350, 355, 361, 378, 384, 401, 403, 418, 422, 452, 494, 500, 516, 520, 523, 571, 586, 596, 604, 616, 664], "ζ = 1/4*": [-47, -43, -14, -12, 28, 39, 39, 57, 59, 67, 72, 73, 91, 97, 102, 106, 111, 118, 123, 127, 134, 136, 140, 143, 147, 153, 158, 158, 176, 219, 225, 245, 251, 259, 268, 272, 273, 285, 292, 301, 311, 324, 329, 336, 336, 348, 363, 365, 383, 394, 405, 406, 416, 424, 443, 491, 504, 504, 517, 520, 575, 589, 594, 601, 626, 659], "ζ = 1/2": [-18, -18, 44, 44, 51, 51, 71, 71, 79, 79, 88, 88, 99, 99, 103, 103, 109, 109, 123, 123, 128, 128, 131, 131, 149, 149, 166, 166, 193, 193, 235, 235, 266, 266, 268, 268, 286, 286, 297, 297, 307, 307, 325, 325, 343, 343, 378, 378, 381, 381, 408, 408, 431, 431, 450, 450, 509, 509, 512, 512, 586, 586, 595, 595, 644, 644]}}, "density_of_states": {"bin_width_cm-1": 40, "percent_of_modes": [3, 10, 11, 12, 4, 5, 8, 6, 6, 7, 5, 2, 3, 4, 6, 2, 2], "percent_imaginary": 3.9}, "mean_frequency_cm-1": null, "zero_point_energy_meV_per_atom": null, "vibrational_entropy_J_per_K_mol_atoms": null, "isochoric_heat_capacity_J_per_K_mol_atoms": null}, "structure": {"cell": {"a": 7.78, "b": 10.632, "c": 7.522}, "sites": [["Bi", "4a", 0.024, 0, 0], ["Bi", "8c", 0.2353, 0.2652, 0.755], ["Pt", "4a", 0.4988, 0, 0], ["O", "4b", 0, 0.1359, 0.25], ["O", "4b", 0, 0.5662, 0.25], ["O", "4b", 0, 0.858, 0.25], ["O", "8c", 0.1859, 0.3731, 0.03], ["O", "8c", 0.1977, 0.3782, 0.4722]], "relaxed_in": "r²SCAN", "starting_structure": "a calculated one from the Alexandria database"}, "ground_state": {"method": "r²SCAN", "program": "our DFT code", "energy_above_hull_meV_per_atom": 50, "magnetic_order": "none"}, "notes_on_the_results": {"notes": ["The imaginary modes weren't calculated again with more k-points, although too few can make one where the bands are steep.", "There are imaginary modes at 6 of the 6 wavevectors that were calculated. The lowest calculated mode is 149i cm⁻¹ at the zone-boundary point q = (1, 0, 0) ≡ (0, 1, 0). It has 87% of its kinetic energy on O and 12% on Bi, and moves the atoms mostly along c. O moves furthest. So the crystal, as calculated, would distort at 0 K, unless zero-point motion prevents it. Heat can make such a structure stable, which harmonic phonons can't show.", "The sums over the modes don't count as values, since they need every mode to be real. With every imaginary mode, which is 3.9% of all, taken as a real one of the same size, the sums over the zone give a mean frequency of 264 cm⁻¹, a zero-point energy of 49.1 meV per atom, and at 298 K an entropy of 28.8 and a heat capacity of 21.1 J/(K·mol of atoms). The lowest gap in the spectrum runs from 604 to 616 cm⁻¹.", "It's calculated as a metal, without LO–TO splitting, so if the real crystal has a gap, the top of each band of modes may be too low.", "The remaining notes are on the crystal's structure and ground state.", "The ground state's Fermi level lies about 0.4 eV below a gap of about 0.7 eV, with 2 holes between them for every 22 atoms."]}, "run_times": {"this_property": ["Our DFT code, r²SCAN single point (22 atoms, 128 k-points): 84 s on 4 vCPUs (AMD EPYC).", "Our DFT code, r²SCAN single point, 157 runs: from 19 s (22 atoms, 128 k-points) to 3.5 min (44 atoms, 64 k-points) on 16 vCPUs, summing to 3.0 h.", "phonopy, phonon spectrum and thermal properties from given force constants (22 atoms): 2 s on 4 vCPUs (AMD EPYC).", "phonopy, phonon density of states from given force constants (22 atoms): 2 s on 4 vCPUs (AMD EPYC).", "phonopy, phonon dispersion from given force constants (22 atoms): 1 s on 4 vCPUs (AMD EPYC).", "Together these used 48 vCPU-hours."]}}